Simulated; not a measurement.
{"formula": "ZnS", "space_group": "R3m", "property": "band gap", "method": {"name": "HSE06, without phonons or spin–orbit coupling, but for the values that name the coupling", "program": "dft", "known_error": "In our tests on 150 semiconductors to which it gave 1 to 4 eV, HSE06 missed the measured gap by 0.3 eV on average, and was up to about 1 eV too narrow in ionic ones."}, "notes": ["The remaining notes are on the crystal's structure and ground state.", "A crystal with this formula and space group has been made, but this one began from another, predicted structure, and needn't have the same arrangement of atoms."], "values": {"band_gap_eV": 3.42, "gap_type": "direct", "valence_top_at": "Γ", "conduction_bottom_at": "Γ", "least_direct_gap_eV": 3.42, "band_gap_with_spin_orbit_eV": 3.4}, "measured": ["Measured on ZnS (phase not stated): band gap 3.54 eV (bulk).", "Measured on ZnS (sphalerite, F-43m): band gap 3.8 eV (p-type).", "Measured on ZnS (phase not stated): band gap 3.7 eV (bulk).", "Measured on ZnS (sphalerite, F-43m): band gap 3.6 eV (at Γ).", "Measured on ZnS (cubic, F-43m): band gap 3.68 eV (298 K).", "Measured on ZnS (β, F-43m): band gap 3.6 eV (0 K)."], "structure": {"cell": {"a": 3.808, "c": 28.07}, "sites": [["Zn", "3a", 0, 0, 0], ["Zn", "3a", 0, 0, 0.2223], ["Zn", "3a", 0, 0, 0.4446], ["S", "3a", 0, 0, 0.0833], ["S", "3a", 0, 0, 0.3054], ["S", "3a", 0, 0, 0.5278]], "relaxed_in": "r²SCAN", "starting_structure": "a calculated one from the Materials Project"}, "ground_state": {"method": "r²SCAN", "program": "dft", "energy_above_hull_meV_per_atom": 0, "band_gap_eV": 2.75, "magnetic_order": "none"}, "notes_on_the_results": {"notes": ["The gap with spin–orbit coupling is HSE06's, less the 0.02 eV that the coupling takes from the gap in r²SCAN on this structure."]}, "run_times": {"this_property": ["HSE06 single point with band energies (6 atoms, 100 k-points, bands at 2 k-points): 24 s on 16 vCPUs (Intel Xeon).", "r²SCAN+SOC single point with band energies (6 atoms, 100 k-points, with a search for the band edges over many further k-points): 17 s on 16 vCPUs (Intel Xeon).", "Together these used 11 vCPU-minutes.", "Of these, the runs added for a study of the band edges with spin–orbit coupling (methods run: r²SCAN+SOC) used 4.5 vCPU-minutes.", "A calculation may also rest on runs that weren't added for it."]}}